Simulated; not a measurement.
{"formula": "BaCaAu4Bi2", "space_group": "R-3m", "property": "plasma frequency and Fermi velocity", "method": {"name": "r²SCAN+rVV10", "program": "The DFT code and BoltzTraP2 26.3.1", "known_error": "In our tests on 28 metals, its plasma frequencies missed the measured ones by 13% in the median and were mostly too high, most of all in the magnets Fe and FeSn, at 1.7 and 2.6 times the measured."}, "notes": ["BoltzTraP2 interpolated the bands from 290 irreducible k-points. The sums over the Fermi surface are at 300 K, without spin–orbit coupling. The plasma frequency is Drude's, unscreened. All electrons are taken to have one mean free path λ, which isn't calculated. Correlations that make electrons heavier are left out."], "structure": {"cell": {"a": 5.034, "c": 27.338}, "sites": [["Ba", "3a", 0, 0, 0], ["Ca", "3b", 0, 0, 0.5], ["Au", "6c", 0, 0, 0.1345], ["Au", "6c", 0, 0, 0.393], ["Bi", "6c", 0, 0, 0.2446]], "relaxed_in": "r²SCAN+rVV10", "starting_structure": "a calculated one from the Alexandria database"}, "values": {"plasma_frequency_eV": 4.73, "rms_fermi_velocity_1e5_m_per_s": 7.16, "resistivity_times_mean_free_path_1e-16_ohm_m2": 16.5, "lowest_plasma_frequency_eV": 3.34, "highest_plasma_frequency_eV": 5.29, "resistivity_times_mean_free_path_along_best_axis_1e-16_ohm_m2": 13.3, "resistivity_times_mean_free_path_along_worst_axis_1e-16_ohm_m2": 30.8}, "ground_state": {"method": "r²SCAN+rVV10", "program": "dft", "energy_above_hull_meV_per_atom": 136, "magnetic_order": "none"}, "notes_on_the_results": {"notes": ["The plasma frequency is 5.29 eV in the ab plane and 3.34 along c, with a root mean square of 4.73. On their own k-mesh, these sums have 0.42 states per eV and atom at the Fermi level.", "The resistivity times λ is 13.3 × 10⁻¹⁶ Ω m² in the ab plane and 30.8 along c, with a harmonic mean of 16.5."]}, "run_times": {"this_property": ["r²SCAN+rVV10 single point with band energies (8 atoms, 256 k-points, bands at 50 k-points): 14 s on 4 vCPUs (AMD EPYC).", "r²SCAN+rVV10 single point with band energies, 4 runs (8 atoms, 256 k-points): from 9 s (bands at 132 k-points) to 14 s (bands at 320 k-points) on 16 vCPUs (AMD EPYC), summing to 44 s.", "BoltzTraP2, band interpolation and Boltzmann transport, 3 runs (8 atoms, 5 bands): from 5 s (290 irreducible k-points) to 6 s (132 irreducible k-points) on 4 vCPUs (AMD EPYC), summing to 17 s.", "Together these used 14 vCPU-minutes."]}}